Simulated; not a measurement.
{"material": "amorphous Fe₅₄Co₂₀P₁₇B₉", "nominal_atomic_percent": {"B": 9.0, "Co": 20.0, "Fe": 54.0, "P": 17.0}, "how_its_cells_were_made": "The learned potential PET-OMat-S 1.0 cooled 4 melts of about 100 atoms (starting temperature 2500 to 2800 K) at 68 to 77 K/ps, with its pressure corrected to DFT's, to 45% of their starting temperature, and then to 300 K in a few ps. VASP, in r²SCAN at one k-point, with collinear spin from a ferromagnetic start, then relaxed each glass's atoms and volume at 0 K. So fast a quench leaves more disorder than a real glass has, and the composition may really crystallise or unmix.", "cell": "Number 4 of 4. One cell's values scatter about the glass's.", "atoms_in_the_cell": {"B": 9, "Co": 20, "Fe": 54, "P": 17}, "structure": {"method": "A learned potential's quench, relaxed in r²SCAN by VASP.", "cubic_cell_side_angstrom": 10.346, "positions_angstrom": {"B": [[9.91, 2.33, 5.55], [8.58, 2.56, 8.72], [7.82, 2.5, 3.17], [3.91, 9.54, 2.22], [1.01, 5.2, 7.58], [9.25, 10.04, 2.94], [2.37, 0.1, 2.21], [1.44, 3.78, 9.03], [4.97, 0.79, 4.24]], "Co": [[5.53, 9.14, 4.6], [2.29, 8.18, 8.55], [8.67, 3.78, 4.46], [8.07, 8.54, 3.75], [2.89, 5.78, 1.78], [0.94, 9.29, 6.62], [5.71, 10.23, 0.94], [0.81, 4.25, 0.56], [6.32, 6.87, 8.29], [1.75, 6.79, 6.53], [10.15, 5.25, 5.92], [0.85, 9.95, 3.73], [3.5, 8.67, 6.17], [0.89, 3.2, 7.05], [0.79, 3.49, 4.46], [7.05, 4.45, 2.7], [8.69, 3.41, 6.83], [3.25, 10.06, 4.08], [6.98, 9.43, 9.3], [6.97, 5.14, 5.46]], "Fe": [[8.47, 1.23, 1.42], [2.63, 1.83, 8.66], [8.42, 3.63, 0.51], [4.76, 8.46, 9.43], [8.34, 9.11, 1.23], [7.35, 7.57, 5.79], [5.72, 9.05, 7.22], [7.15, 1.13, 7.57], [8.42, 6.07, 7.29], [9.8, 1.16, 7.32], [2.19, 1.91, 0.69], [9.72, 4.49, 8.72], [8.56, 8.98, 7.37], [6.6, 7.4, 0.39], [6.35, 2.31, 1.76], [7.88, 1.71, 5.24], [5.88, 2.74, 4.13], [4.46, 0.75, 6.27], [3.93, 6.8, 7.57], [3.77, 7.43, 3.91], [9.68, 1.66, 3.51], [6.28, 6.77, 3.48], [2.46, 4.77, 5.58], [3.54, 2.43, 4.5], [0.03, 7.26, 8.1], [1.78, 1.84, 3.05], [4.96, 2.8, 8.17], [2.94, 4.51, 7.89], [9.36, 10.18, 5.22], [4.99, 0.48, 8.84], [2.18, 8.33, 2.28], [4.91, 4.71, 6.46], [0.67, 8.22, 0.27], [4.2, 1.2, 2.36], [8.34, 6.41, 1.72], [4.56, 7.82, 1.51], [9.9, 7.64, 5.45], [5.91, 4.18, 0.23], [3.29, 4.04, 10.22], [9.86, 4.71, 2.7], [10.09, 7.99, 2.75], [0.15, 2.22, 9.53], [0.87, 10.19, 8.99], [6.81, 1.87, 9.81], [1.42, 1.16, 5.54], [4.62, 5.03, 4.07], [8.81, 0.59, 9.51], [1.64, 5.94, 9.47], [0.4, 0.09, 1.31], [1.32, 6.17, 3.84], [7.03, 0.46, 3.33], [3.08, 9.98, 0.19], [4.27, 3.56, 2.08], [7.05, 4.07, 8.41]], "P": [[3.08, 2.71, 6.6], [5.19, 5.68, 1.8], [0.69, 6.26, 1.43], [2.88, 7.48, 0.19], [2.52, 4.21, 3.32], [6.47, 3.02, 6.37], [0.06, 2.51, 1.56], [9.21, 8.74, 9.5], [6.37, 8.75, 2.41], [4.52, 1.98, 0.17], [1.8, 8.26, 4.73], [7.18, 9.96, 5.72], [5.18, 6.95, 5.63], [8.0, 5.74, 9.73], [3.08, 10.04, 7.91], [8.55, 6.14, 4.14], [4.89, 5.13, 8.82]]}}, "density": {"method": "The volume that VASP's r²SCAN gave after the learned potential's quench.", "known_error": "Against 31 measured amorphous metals it was 3% high on average, and its root-mean-square error in a change was 9%.", "g_per_cm3": 7.23}}